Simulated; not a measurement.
{"compound": "In2(C2H6NO)2(Et)4", "formula": "C12H32In2N2O2", "g_per_mol": 466.0, "ligands_with_charges_guessed_from_their_bond_lengths": {"C2H6NO": "NCC[O-], bound by 1 N and 1 O to 2 metal atoms in the start", "Et": "C[CH2-], bound by 1 C in the start"}, "crystal": "This packing is hypothetical. The start is the measured structure of Al2(C2H6NO)2(Et)4 (at 150 K, Schwarz et al., 2010, doi:10.1021/om901070g; COD 4067685), with its Al replaced by In. A real crystal of the compound, if there is one, may pack or join in another way, which would probably make it less volatile. As it's used here, it's in P2_1/c and is made of molecules, with 2 C12H32In2N2O2 in a primitive cell.", "method": "Plane-wave PAW DFT in VASP 6.6.1, at 520 eV, without spin–orbit coupling. rev-vdW-DF2 relaxed the crystal, with its cell and in its starting symmetry unless a mode at Γ proved clearly unstable, and the free molecule. r²SCAN-D4, r²SCAN+rVV10 and, in all but the dearest crystals, PBE0-D4 are single points on those structures. The compound is taken to stay this crystal and to evaporate whole: melting, other crystal forms, the loss of a ligand and decomposition weren't calculated, so a value doesn't show that it can be sublimed. Each molecule is in a cube that keeps it over 9 Å from its images, with a dipole correction. The crystal's k-mesh is 3×2×2 for its energies, in a primitive cell of 6.9×10.2×13.1 Å. PBE0's exact exchange is cut off at 7 Å in both phases. No other size of molecule was tried in the vapour. Every method shares rev-vdW-DF2's harmonic vibrations. The crystal has no thermal expansion or disorder, which overstates the entropy of sublimation and the pressure. The gas is ideal, with one conformer and any mirror image. Above its melting point the real pressure is the liquid's, which is lower. The vibrations come from finite differences, of 0.007 Å in the gas and 0.007 Å in the crystal, in a cell of 200 atoms at one k-point, with Phonopy and no dipole–dipole correction. Imaginary modes count as real, and none as under 8 cm⁻¹. By our own approximation, each group that can turn has a weak further spring, so that its entropy tends to a free rotor's and doesn't grow without limit.", "known_errors": ["In a check against measurements, rev-vdW-DF2 met our marks for enthalpies and temperatures, but missed our mark for changes between like compounds. They're mostly halides, carbonyls, cyclopentadienyls and β-diketonates, with no amide or alkoxide. Some vibrations, single points and gases' shapes were redone after its first scores.", "On 69 measured crystals the enthalpy's mean error was 13% in rev-vdW-DF2, 13% in r²SCAN-D4, 19% in r²SCAN+rVV10 and 11% in PBE0-D4, with biases of +8%, +3%, +17% and +3%. Part of that is the measurements', as two of one compound differ by 13% on average, in the 39 that have several. In rev-vdW-DF2 the change between 92 like pairs was off by 14 kJ/mol (81% of its mean size), with the right sign in 40 of the 53 changes of 10 kJ/mol or more.", "On 29, the kelvins at which a measured pressure is reached were off by 8%, 12%, 8% and 12%, in that order of methods, and the pressures by a mean 1.0, 1.6, 1.0 and 1.7 powers of ten. For the 16 metal-organics, hypothetical packings included, log10 of the calculated pressure over the measured one averaged +1.2, +1.9, +0.1 and +2.4, and 9 M(acac)3's entropies of sublimation were 12 to 20% too high, which r²SCAN+rVV10's high enthalpies offset.", "Hypothetical packings were off by 24% in 25 enthalpies and 15% in 6 temperatures, in rev-vdW-DF2. The worst temperature, ZrBr4's, was off by -44%.", "A second DFT program, our DFT code, repeated 44 early crystals' static energies on the same structures. It differed by a mean 1.5% in r²SCAN+rVV10, but was always lower in rev-vdW-DF2: by 4 to 7% for compounds with carbon, and by up to 18% for halides.", "In small crystals, 680 eV (six tested) or finer grids (five) moved the static energies by 0.6% at most. Another 3 Å on the least vacuum and the mesh's least repeat (eleven) moved them by up to 0.3%, or 2% in SbI3. A larger cell for the vibrations moved six crystals' entropies by up to 1.6%, and their lowest optical modes by up to 7%, but in 39 whose first cell had forces of over 0.04 eV/Å it moved the entropy by up to 6%, and in 17 of those a low mode by 10 to 58%. ", "For a random 30 early molecules of over 35 atoms, a longer search of the gas's shapes, from another seed, gained at most 0.6 kJ/mol (0.3% of the static energy). "], "spin": {"net_unpaired_electrons": "0", "about": "No other spin of the crystal's own molecule was calculated. The monomer's spin was chosen separately."}, "sublimation": [{"change": "In2(C2H6NO)2(Et)4, crystal → In2(C2H6NO)2(Et)4, gas", "static_energy_kJ_per_mol": {"rev-vdW-DF2": 126.1, "r²SCAN-D4": 119.8, "r²SCAN+rVV10": 133.2, "PBE0-D4": 117.3, "range": "15.9 kJ/mol, 13% of their mean size"}, "enthalpy_at_298_K_kJ_per_mol": {"rev-vdW-DF2": 122.4, "r²SCAN-D4": 116.2, "r²SCAN+rVV10": 129.5, "PBE0-D4": 113.6, "range": "15.9 kJ/mol, 13% of their mean size"}, "entropy_at_298_K_and_1_bar_J_per_mol_K": 245, "zero_point_change_kJ_per_mol": -3.6}, {"change": "1/2 In2(C2H6NO)2(Et)4, crystal → InC6H16NO (the monomer), gas", "static_energy_kJ_per_mol": {"rev-vdW-DF2": 132.5, "r²SCAN-D4": 136.5, "r²SCAN+rVV10": 145.4, "PBE0-D4": 133.0, "range": "12.9 kJ/mol, 9% of their mean size"}, "enthalpy_at_298_K_kJ_per_mol": {"rev-vdW-DF2": 128.4, "r²SCAN-D4": 132.4, "r²SCAN+rVV10": 141.3, "PBE0-D4": 128.9, "range": "12.9 kJ/mol, 10% of their mean size"}, "entropy_at_298_K_and_1_bar_J_per_mol_K": 218, "zero_point_change_kJ_per_mol": -2.9}], "vapour_pressure_over_the_crystal": {"°C": [25, 75, 125, 175], "log10_Pa": {"r²SCAN-D4": [-2.5, 0.4, 2.6, 4.2], "r²SCAN+rVV10": [-4.9, -1.6, 0.8, 2.7], "PBE0-D4": [-2.1, 0.8, 2.9, 4.5]}, "K_at_which_it_is_133_Pa_(1_Torr)": {"rev-vdW-DF2": 408, "r²SCAN-D4": 387, "r²SCAN+rVV10": 432, "PBE0-D4": 379, "range": "53 K, 13% of their mean size"}, "share_of_the_molecules_there": {"In2(C2H6NO)2(Et)4": {"rev-vdW-DF2": 0.99, "r²SCAN-D4": 1.0, "r²SCAN+rVV10": 1.0, "PBE0-D4": 1.0}, "InC6H16NO (the monomer)": {"rev-vdW-DF2": 0.0059, "r²SCAN-D4": 0.00022, "r²SCAN+rVV10": 0.0013, "PBE0-D4": 0.00028}}}, "parts_of_the_first_static_energy_kJ_per_mol": {"parting_the_rigid_molecules_in_rev-vdW-DF2": 141.4, "their_relaxing_in_the_gas_in_rev-vdW-DF2": -15.4, "the_D4_term_of_r²SCAN-D4": 70.3, "the_D4_term_of_PBE0-D4": 112.3}, "in_rev-vdW-DF2": {"mean_bonds_Å": {"relaxed_crystal": {"In–O": 2.23, "In–C": 2.197, "In–N": 2.509}, "gas": {"In–O": 2.236, "In–C": 2.19, "In–N": 2.607}}, "crystal": {"density_g_per_cm3": 1.694, "short_contacts_between_molecules_Å": {"C···H": 2.5, "H···H": 2.12, "N···H": 2.84}, "lowest_optical_modes_at_Γ_cm-1": "7 12 16 26 28 37 39 46 47 53 55 60", "space_group": "P2_1/c", "hall_symbol": "-P 2ybc", "cell_Å_and_degrees": [6.855, 10.194, 14.654, 90.0, 116.872, 90.0], "fractional_sites": "In 0.0862 0.3916 0.1081; O 0.8405 0.4162 0.9492; N 0.8090 0.2124 0.0691; C 0.0095 0.3848 0.3052; C 0.3306 0.1281 0.1055; C 0.6379 0.3532 0.9180; C 0.6737 0.2121 0.9571; C 0.0056 0.4796 0.2235; C 0.3598 0.2770 0.1100; H 0.9729 0.4333 0.3634; H 0.1694 0.3360 0.3470; H 0.8878 0.3055 0.2727; H 0.4674 0.0745 0.1016; H 0.1803 0.0983 0.0375; H 0.3179 0.0898 0.1731; H 0.5446 0.3512 0.8334; H 0.5337 0.4055 0.9470; H 0.7644 0.1591 0.9228; H 0.5150 0.1620 0.9338; H 0.1261 0.5592 0.2574; H 0.8442 0.5272 0.1823; H 0.3736 0.3139 0.0423; H 0.5093 0.3071 0.1785; H 0.7149 0.2383 0.1044; H 0.8725 0.1215 0.0961"}, "gas": {"In2(C2H6NO)2(Et)4": {"search": "The learned potential OrbMol-v2 relaxed 80 shaken starts, with any groups turned, and no other isomer tried. DFT relaxed the shape that it has in the crystal's start, and the potential's lowest. The second ended lower, by 10.9 kJ/mol.", "ligand_atoms_at_bonding_distance": "In has 2 C and 1 N and 2 O (×2)", "dipole_D": 0.4, "symmetry_within_0.3_Å": {"symmetry_number": 1, "is_chiral": true}, "lowest_modes_cm-1": "20 37 40 52 57 67 71 73 79 86 89 91", "structure_Å": "In -0.284 0.198 1.723; In 0.209 -0.164 -1.826; O -0.922 0.994 -0.217; O 0.858 -0.945 0.118; N -1.790 2.291 2.126; N 1.925 -2.085 -2.214; C 2.745 0.607 2.484; C -3.177 -0.983 1.833; C -1.722 -2.613 -1.671; C 2.494 1.896 -1.342; C -1.345 2.330 -0.282; C 1.543 -2.166 0.204; C -2.376 2.615 0.810; C 2.587 -2.274 -0.906; C 1.403 1.341 2.531; C -1.759 -1.314 2.304; C -1.461 -1.382 -2.544; C 1.559 1.437 -2.464; H 3.581 1.238 2.834; H 2.983 0.282 1.460; H 2.735 -0.296 3.118; H -3.890 -1.799 2.050; H -3.213 -0.795 0.747; H -3.570 -0.080 2.328; H -2.616 -3.175 -1.997; H -0.877 -3.324 -1.694; H -1.874 -2.339 -0.616; H 3.147 2.731 -1.657; H 1.930 2.236 -0.459; H 3.151 1.082 -0.997; H -1.809 2.552 -1.265; H -0.491 3.040 -0.165; H 2.065 -2.261 1.179; H 0.845 -3.033 0.128; H -3.241 1.950 0.659; H -2.726 3.663 0.740; H 3.318 -1.458 -0.786; H 3.127 -3.237 -0.830; H 1.453 2.271 1.936; H 1.154 1.641 3.563; H -1.411 -2.259 1.855; H -1.733 -1.455 3.397; H -1.278 -1.674 -3.592; H -2.342 -0.721 -2.548; H 0.933 2.275 -2.814; H 2.132 1.091 -3.340; H -1.145 3.026 2.431; H -2.508 2.196 2.847; H 1.405 -2.924 -2.485; H 2.600 -1.890 -2.955"}, "InC6H16NO (the monomer)": {"search": "The learned potential OrbMol-v2 relaxed 40 shaken starts, with its groups turned and its ligands swung about the metal. DFT relaxed the shape that it has in the crystal's start, and the potential's lowest. The second ended lower, by 1.9 kJ/mol.", "net_unpaired_electrons": 0, "ligand_atoms_at_bonding_distance": "In has 2 C and 1 N and 1 O", "dipole_D": 4.21, "symmetry_within_0.3_Å": {"symmetry_number": 1, "is_chiral": true}, "lowest_modes_cm-1": "32 42 69 78 90 95 125 202 221 225 233 235", "structure_Å": "In -0.242 0.217 0.452; O 1.439 0.651 -0.734; N -0.323 -1.543 -1.201; C -1.831 1.883 -1.656; C 1.570 -1.805 1.966; C 1.434 0.003 -1.969; C 1.019 -1.468 -1.846; C -1.927 1.461 -0.188; C 0.491 -0.761 2.265; H -2.646 2.570 -1.942; H -1.894 1.019 -2.340; H -0.878 2.390 -1.870; H 1.176 -2.644 1.368; H 1.986 -2.244 2.890; H 2.407 -1.367 1.400; H 2.447 0.026 -2.424; H 0.749 0.492 -2.708; H 1.727 -1.986 -1.182; H 1.023 -1.967 -2.832; H -2.863 0.916 0.014; H -1.937 2.346 0.469; H 0.892 0.039 2.908; H -0.359 -1.203 2.808; H -1.056 -1.315 -1.880; H -0.519 -2.482 -0.850"}}}, "run_times": ["r²SCAN single point on a molecule, to choose its spin, in VASP, 2 runs (25 to 50 atoms): 55 to 109 s each on 16 vCPUs (AMD EPYC, Intel Xeon).", "rev-vdW-DF2 relaxation of a crystal and its cell in VASP (100 atoms): 1,343 s on 16 vCPUs (AMD EPYC).", "rev-vdW-DF2 force constants of a crystal by finite differences in VASP, 3 runs (200 atoms): 3,715 to 5,243 s each on 16 vCPUs (AMD EPYC, Intel Xeon).", "phonons and free energies from the force constants, in Phonopy (100 atoms): 4 s on 4 vCPUs (AMD EPYC).", "single points on a crystal, up to r²SCAN+rVV10, in VASP (100 atoms): 456 s on 16 vCPUs (AMD EPYC).", "single points on a crystal, up to PBE0, in VASP (100 atoms): 4,655 s on 16 vCPUs (AMD EPYC).", "rev-vdW-DF2 single point on a molecule in its crystal's shape, in VASP (50 atoms): 140 s on 16 vCPUs (AMD EPYC).", "a search of a molecule's shapes, with the learned potential OrbMol-v2, 3 runs (25 to 50 atoms): 35 to 235 s each on 8 vCPUs (Intel Xeon).", "rev-vdW-DF2 relaxation of a molecule in VASP, 4 runs (25 to 50 atoms): 263 to 1,155 s each on 16 vCPUs (AMD EPYC, Intel Xeon).", "rev-vdW-DF2 force constants of a molecule by finite differences in VASP, 11 runs (25 to 50 atoms): 1,492 to 2,344 s each on 16 vCPUs (AMD EPYC, Intel Xeon).", "single points on a molecule, up to r²SCAN+rVV10, in VASP, 2 runs (25 to 50 atoms): 301 to 423 s each on 16 vCPUs (AMD EPYC, Intel Xeon).", "single points on a molecule, up to PBE0, in VASP, 2 runs (25 to 50 atoms): 124 to 489 s each on 16 vCPUs (AMD EPYC, Intel Xeon)."]}